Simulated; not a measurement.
{"formula": "TmP", "space_group": "Fm-3m", "property": "Seebeck coefficient against doping and temperature", "of": {"carriers": "electrons"}, "method": {"name": "Boltzmann equation at a constant relaxation time, on r²SCAN's bands with spin–orbit coupling", "program": "VASP 6.6.1 and BoltzTraP2 26.3.1", "known_error": "In our tests on six undoped semimetals at 300 K, it had the wrong sign in four, and missed the measured coefficients by 9 to 177 μV/K. In later tests with our DFT code on ScAs and WSi₂, whose bands overlap by over 1 eV, it had the right signs, and missed their small coefficients by up to 7 μV/K. Our only test on a doped crystal whose bands overlap by over 0.1 eV in r²SCAN was Cu₃SbSe₄, which is really a semiconductor, and there it missed measured coefficients by up to 340 μV/K."}, "notes": ["The bands are VASP's, with its own PAW files, since our DFT code can't give spin–orbit coupling with the PAW files that we made to hold 4f in the core. So their gap without the coupling can differ from the ground state's.", "Each mass is that of one parabolic band with as many electrons and the same conductivity or Seebeck coefficient. Those are of the electrons alone, and count the undoped crystal's own among them.", "While one sign of carrier conducts, the coefficient depends on how the relaxation time changes with energy, and not on its length. The second set of values has scattering in proportion to the density of states, which in doped crystals missed measurements by more, nearly always falling short, and sometimes had the wrong sign. Among undoped semimetals it had the measured sign in CoSi, NbP, NbAs, TaAs and ScAs, but on r²SCAN's bands not in Fe₂VAl.", "Doping only moves the Fermi level in the static crystal's bands, which is crude at 10²¹ per cm³. Phonon drag and polarons are left out, and whether the crystal can be so doped or so heated isn't calculated.", "The remaining notes are on the crystal's structure and ground state.", "Tm is calculated as trivalent, with its 4f electrons held in the core, so their moment and levels are left out. Its PAW file is pslibrary's, regenerated with an added f projector that was set by agreement with VASP."], "caution": "Some of these results are doubtful; see the notes after them.", "structure": {"cell": {"a": 5.576}, "sites": [["Tm", "4a", 0, 0, 0], ["P", "4b", 0.5, 0.5, 0.5]], "relaxed_in": "r²SCAN", "starting_structure": "a calculated one from the Materials Project"}, "values": {"net_doping_per_cm3": [1e+18, 1e+19, 1e+20, 1e+21], "seebeck_coefficient_microvolt_per_K": {"300 K": [-5, -5, -6, -13], "600 K": [-9, -10, -12, -25], "900 K": [-13, -14, -17, -35]}, "seebeck_coefficient_with_scattering_by_density_of_states_microvolt_per_K": {"300 K": [-5, -5, -5, -9], "600 K": [-10, -10, -11, -16], "900 K": [-15, -15, -16, -21]}, "conductivity_over_relaxation_time_1e18_per_ohm_m_s": {"300 K": [83, 84, 85, 120], "600 K": [85, 85, 87, 120], "900 K": [88, 88, 90, 120]}, "undoped_seebeck_coefficient_microvolt_per_K": {"300 K": -5, "600 K": -9, "900 K": -13}, "undoped_seebeck_coefficient_with_scattering_by_density_of_states_microvolt_per_K": {"300 K": -5, "600 K": -10, "900 K": -15}, "undoped_conductivity_over_relaxation_time_1e18_per_ohm_m_s": {"300 K": 83, "600 K": 85, "900 K": 88}, "undoped_carriers_of_each_sign_per_cm3": {"300 K": 3.5e+20, "600 K": 3.6e+20, "900 K": 3.9e+20}, "fermi_level_above_the_conduction_band_bottom_eV": {"300 K": [0.35, 0.36, 0.38, 0.63], "600 K": [0.35, 0.36, 0.38, 0.62], "900 K": [0.35, 0.36, 0.38, 0.62]}, "conductivity_mass_in_electron_masses": {"300 K": [0.2, 0.2, 0.2, 0.26], "600 K": [0.2, 0.2, 0.21, 0.26], "900 K": [0.21, 0.21, 0.22, 0.27]}, "seebeck_mass_in_electron_masses": {"300 K": [0.48, 0.48, 0.49, 0.58], "600 K": [0.49, 0.49, 0.5, 0.59], "900 K": [0.5, 0.51, 0.51, 0.59]}, "highest_power_factor_over_relaxation_time_1e10_W_per_m_K2_s": {"300 K": 1.9, "600 K": 7.3, "900 K": 15}, "doping_at_that_power_factor_per_cm3": {"300 K": 1e+21, "600 K": 1e+21, "900 K": 1e+21}, "seebeck_coefficient_at_that_power_factor_microvolt_per_K": {"300 K": -13, "600 K": -25, "900 K": -35}, "overlap_of_these_bands_eV": 0.77}, "ground_state": {"method": "r²SCAN", "program": "our DFT code", "energy_above_hull_meV_per_atom": 0, "magnetic_order_without_4f_moments": "none"}, "notes_on_the_results": {"notes": ["The undoped crystal's own electrons and holes change the coefficient by 10 μV/K or more up to 10²⁰ per cm³ at 300 K, up to 10²¹ at 600 K and up to 10²¹ at 900 K, and the second set's often at heavier doping and lower temperature too. Those values hang on the overlap, and on giving electrons and holes the same relaxation time. r²SCAN can close a real gap. In our DFT code and without spin–orbit coupling, HSE06 gives these bands no gap.", "The bands have an overlap of 0.77 eV, against an overlap of 0.70 eV without spin–orbit coupling. A narrow gap or an overlap can change much with the method, and these results with it. The 4f electrons of Tm are held in the core. That leaves out their moments, which would scatter the carriers, and their levels, which may lie in the gap and trap them.", "Within 0.3 eV of their bottom, the conduction bands have minima at X (3 valleys). Valleys with a barrier of under 15 meV between them count as one.", "BoltzTraP2 interpolated the bands from 579 k-points that symmetry leaves distinct, and misses further points in and around the overlap by about 1 meV.", "If the real crystal has a gap, even HSE06 may leave it too narrow or closed, since the structure was relaxed without one, which can move the bonds that set it.", "The undoped values hang on the overlap, and the coefficient above all on the assumption that electrons and holes have the same relaxation time.", "The highest power factor is sought among the dopings of 10¹⁷ to 10²¹ per cm³ that give the coefficient the carriers' own sign, and leave the Fermi level within 0.5 eV of the overlap. At 300, 600 and 900 K it is still rising at one of those limits. At 300, 600 and 900 K its coefficient is under 100 μV/K in size, so the carriers' own conduction of heat would leave a poor thermoelectric."]}, "run_times": {"this_property": ["VASP, r²SCAN single point, 2 runs (2 atoms): 12 s (5×5×5 k-mesh, light settings) and 33 s (14×14×14 k-mesh) on 4 vCPUs (AMD EPYC).", "VASP, r²SCAN single point with band energies (2 atoms, 1,024 k-points, bands at 96 k-points): 28 s on 4 vCPUs (AMD EPYC).", "VASP, r²SCAN+SOC single point with band energies, 4 runs (2 atoms, 11×11×11 k-mesh): from 2.2 min (bands at 103 k-points) to 8.2 min (bands at 250 k-points) on 4 vCPUs (AMD EPYC), summing to 20 min.", "BoltzTraP2, band interpolation and Boltzmann transport (2 atoms, 4 bands, 579 irreducible k-points): 43 s on 4 vCPUs (AMD EPYC).", "BoltzTraP2, band interpolation and search for valleys (2 atoms, 4 bands, 579 irreducible k-points): 46 s on 4 vCPUs (AMD EPYC).", "Together these used 91 vCPU-minutes."]}}